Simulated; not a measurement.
{"property": "how strain changes a hop's barrier", "host": "polar Hf0.5Zr0.5O2 with its cations ordered", "formula": "HfZrO4", "defect": "an interstitial Na", "symbol": "Na_i", "method": "Plane-wave PAW DFT, in a supercell of 144 sites with one k-point away from Γ, Gaussian smearing of 0.01 eV and no symmetry, at 0 K and without vibrations, dispersion or spin–orbit coupling. The starts are the lowest form and the highest saddle of the lowest path for long-range travel that a search with elastic bands had found in r²SCAN, without strain and with an older build. r²SCAN relaxed the atoms to 0.005 eV/Å without strain, and to 0.01 at each strain of the series. The saddle, to twice those forces, came from a minimum-mode search that tested its curvature and order once but not its ends, and was mostly followed by relaxations across that mode and our own Newton steps along it. HSE06 and PBEsol each moved the atoms again, without strain. Each method has its own lattice and elastic constants, and its cutoff's middle is 570 eV in r²SCAN, 510 eV in HSE06 and 510 eV in PBEsol. Each relaxed cell was searched for lower electronic states. A strained one starts from the unstrained structure and magnetic order, so another form may come lower under strain. Dipoles come from the stress less the perfect supercell's, averaged over the defect's own symmetry. Charged formation energies have Kumagai and Oba's correction, with r²SCAN's static permittivity and its slope in the strain. Their dipoles take the band edge's own slope, in place of the program's estimated offset. A barrier is a plain difference of energies.", "known_error": "This kind missed its check against measurements. The main methods missed five measured migration volumes, all small, by 93% of their mean size on average. Only one was in a host with a gap, germanium, where r²SCAN has the right sign but over twice the size. No saddle's anisotropy was checked. A migration volume can depend on the supercell's size, mostly in oxides and Ge. In r²SCAN a larger supercell changed 13 of 77 migration volumes by over 10% and 0.5 Å³, with a median of 19% among those. Ten of them were among the 32 in oxides, and two among the five in Ge.", "definitions": "Strain and stress are positive in tension. The conventional cell's a lies along x and its b in the plane of x and y, and tensors are listed as xx, yy, zz, yz, xz and xy. The elastic dipole is minus the formation energy's slope in the strain, with the atoms' chemical potentials fixed. The relaxation volume is that energy's slope in the pressure, where 1 Å³ is 6.24 meV/GPa. It's the crystal's change of volume at a fixed number of sites. An atom's listed neighbours are only its nearest, and may leave out bonds that are over about a tenth longer. A charged defect's values depend on where its electrons go, and have the Fermi level tied to the valence band's top unless they name the conduction band. Where a strain splits either edge, dipoles and slopes take its mean. The barrier is the saddle's energy over the lowest form's, which needn't lie beside it, and leaves out the defect's formation. The migration dipole is the saddle's less the mean over the lowest form's orientations, and a positive migration volume means that pressure raises the barrier. Under biaxial strain the crystal is a film on the named plane with a free face, and under uniaxial stress a bar along the named direction with free sides, both by linear elasticity.", "notes": ["Another saddle on the path lay within 0.15 eV of this one, and could become the highest under strain.", "Another form lay within 0.15 eV of the lowest, and could fall below it under strain.", "This charge needn't be the stable one at a given Fermi level.", "The series changes the barrier by more than the margin at which the search met another path's top. No such rival was strained, so at the larger strains this needn't be the barrier to travel.", "Without strain, one such path runs only along one line, or any equivalent one, and the search found none as low that spreads further."], "host_crystal": {"space_group": "Pc", "a_b_c_Å": {"r²SCAN": [5.265, 5.051, 5.078], "HSE06": [5.256, 5.046, 5.072], "PBEsol": [5.242, 5.034, 5.056]}, "β_in_r²SCAN_degrees": 90.2, "volume_per_atom_Å3": {"r²SCAN": 11.25, "HSE06": 11.21, "PBEsol": 11.12}, "bulk_modulus_GPa": {"r²SCAN": 214, "HSE06": 215, "PBEsol": 215}, "elastic_constants_in_r²SCAN_GPa": {"C11": 374, "C12": 143, "C13": 108, "C15": -1, "C22": 404, "C23": 130, "C25": 3, "C33": 395, "C35": 2, "C44": 92, "C46": -2, "C55": 89, "C66": 130}, "band_gap_eV": {"r²SCAN": 4.47, "HSE06": 5.63, "PBEsol": 3.93}, "gap_under_pressure_meV_per_GPa": {"r²SCAN": 13.0, "HSE06": 10.9, "PBEsol": 14.0}}, "lowest_form": {"charge": 1, "net_spin_μB": 0, "structure_in_r²SCAN": {"point_group_within_0.1_Å": "1", "in_words": "One Na lies between the sites, with 6 O at 2.00 to 2.32 Å, 1 Zr at 2.60 Å, 3 Hf at 2.65 to 2.71 Å and 1 Hf at 2.89 Å. The host's other largest moves are O by 0.38 Å.", "nearest_atoms_Å": ["Na 0.00 0.00 0.00", "O -1.24 -1.03 -1.17", "O 1.23 1.29 1.04", "O 0.85 1.23 -1.50", "O 0.28 -1.47 1.56", "O 1.52 -1.42 -0.90", "O -1.44 1.49 1.04", "Zr -0.53 0.16 2.54", "Hf 2.63 0.25 -0.22", "Hf -0.22 -2.65 -0.27", "Hf -0.15 2.69 -0.19", "Hf -2.87 0.21 -0.22"]}, "Bader_charges_and_volumes_in_r²SCAN": "Na +0.81 e and 5.6 Å³; the perfect host's Hf +2.73 e and 9.8 Å³; the perfect host's O -1.36 e and 12.0 Å³; the perfect host's Zr +2.70 e and 9.9 Å³", "elastic_dipole_eV": {"r²SCAN": [18.1, 14.5, 14.1, -0.8, -1.9, 2.2], "HSE06": [18.8, 14.5, 14.5, -0.9, -2.0, 2.2], "PBEsol": [16.5, 14.1, 13.7, -0.8, -1.7, 2.1]}, "relaxation_volume_Å3": {"r²SCAN": 11.7, "HSE06": 12.0, "PBEsol": 11.0}, "relaxation_volume_with_the_Fermi_level_at_the_conduction_band_Å3": {"r²SCAN": 13.8, "HSE06": 13.8, "PBEsol": 13.3}}, "saddle": {"charge": 1, "net_spin_μB": 0, "structure_in_r²SCAN": {"point_group_within_0.1_Å": "1", "in_words": "One Na lies between the sites, with 3 O at 1.95 to 2.07 Å, 1 Zr at 2.38 Å, 1 O at 2.38 Å and 1 Hf at 2.43 Å. One O has 1 Na at 1.95 Å, 1 Zr at 2.02 Å and 2 Hf at 2.09 to 2.14 Å, and lies 0.77 Å from a site of O, which in the perfect crystal has 4 neighbours at a mean 2.19 Å. The host's other largest moves are Zr by 0.57 Å, O by 0.41 Å and Hf by 0.32 Å.", "nearest_atoms_Å": ["O 0.25 -0.89 -0.31", "Na -0.25 0.89 0.31", "O -1.19 2.54 0.85", "Zr 0.89 -1.85 1.34", "O 1.67 1.64 0.54", "Hf -1.42 -1.77 -1.21", "Hf 1.41 0.52 -1.43", "Zr -2.23 0.82 1.62", "O -0.53 -0.32 2.35"]}, "Bader_charges_and_volumes_in_r²SCAN": "Na +0.82 e and 6.1 Å³; O -1.34 e and 10.6 Å³", "elastic_dipole_eV": {"r²SCAN": [30.5, 17.9, 14.9, 6.9, -11.8, -2.8], "HSE06": [31.4, 18.2, 15.8, 6.8, -12.5, -2.8], "PBEsol": [28.8, 17.1, 13.9, 6.7, -10.9, -2.5]}, "relaxation_volume_Å3": {"r²SCAN": 16.1, "HSE06": 16.9, "PBEsol": 14.9}, "relaxation_volume_with_the_Fermi_level_at_the_conduction_band_Å3": {"r²SCAN": 18.2, "HSE06": 18.6, "PBEsol": 17.1}}, "hop": {"largest_moves_between_its_ends": "Na by (1.9, 0.0, 2.5) Å", "barrier_eV": {"r²SCAN": 2.21, "HSE06": 2.21, "PBEsol": 2.11}, "migration_dipole_eV": {"r²SCAN": [12.4, 3.4, 0.9, 6.9, -9.9, -2.8], "HSE06": [12.6, 3.7, 1.4, 6.8, -10.5, -2.8], "PBEsol": [12.3, 2.9, 0.3, 6.7, -9.2, -2.5]}, "migration_volume_Å3": {"r²SCAN": 4.4, "HSE06": 4.8, "PBEsol": 3.9}, "slopes_of_the_barrier": {"meV_per_%_of_biaxial_strain": {"(0 0 1)": {"r²SCAN": -152, "HSE06": -157, "PBEsol": -150}}, "meV_per_%_of_strain_under_uniaxial_stress": {"[1 0 0]": {"r²SCAN": -109, "HSE06": -112, "PBEsol": -111}}}, "classical_rates_with_an_assumed_prefactor_of_1e13_per_s": {"at_400_°C": {"log10_of_hops_per_s": {"r²SCAN": -3.6, "HSE06": -3.5, "PBEsol": -2.8}, "factor_at_1_GPa_of_pressure": {"r²SCAN": 0.62, "HSE06": 0.59, "PBEsol": 0.66}, "range_of_the_methods_in_decades": 0.8}}}, "agreement_of_the_methods": "Each of the defect's volumes and slopes has 3 methods. Of the 7 that aren't close to zero, they agree on every sign, and their range is a median 8% of the largest size.", "series_in_r²SCAN": {"hydrostatic_pressure": {"volume_change_%": [-1.5, 0.0, 1.5], "pressure_GPa": [3.35, 0.0, -3.07], "lowest_form": {"mean_distance_from_Na_to_its_4_nearest_O_Å": [2.076, 2.086, 2.096]}, "saddle": {"mean_distance_from_Na_to_its_3_nearest_O_Å": [1.979, 1.996, 2.015]}, "barrier_eV": [2.3, 2.215, 2.123]}, "biaxial_strain_on_(0 0 1)": {"strain_%": [-2.0, -1.0, 0.0, 1.0, 2.0], "stress_GPa": [-10.07, -4.84, 0.0, 4.34, 8.03], "volume_change_per_unit_strain": 1.4, "lowest_form": {"mean_distance_from_Na_to_its_4_nearest_O_Å": [2.073, 2.079, 2.086, 2.095, 2.11]}, "saddle": {"mean_distance_from_Na_to_its_3_nearest_O_Å": [1.963, 1.978, 1.996, 2.018, 2.043]}, "barrier_eV": [2.501, 2.363, 2.215, 2.062, 1.921]}, "uniaxial_stress_along_[1 0 0]": {"strain_%": [-1.0, 0.0, 1.0], "stress_GPa": [-3.23, 0.0, 3.01], "volume_change_per_unit_strain": 0.53, "lowest_form": {"mean_distance_from_Na_to_its_4_nearest_O_Å": [2.087, 2.086, 2.085]}, "saddle": {"mean_distance_from_Na_to_its_3_nearest_O_Å": [1.989, 1.996, 2.004]}, "barrier_eV": [2.323, 2.215, 2.105]}}, "run_times": ["r²SCAN relaxation and search for lower states of the perfect supercell, in the DFT code (144 atoms): 185 s on 8 vCPUs (AMD EPYC).", "r²SCAN relaxation and search for lower states, in the DFT code (145 atoms): 255 s on 8 vCPUs (Intel Xeon).", "r²SCAN relaxations and searches for lower states under strain of the perfect supercell, in the DFT code, 3 runs (144 atoms): 378 to 863 s each on 8 vCPUs (AMD EPYC).", "r²SCAN relaxations and searches for lower states under strain, in the DFT code (145 atoms): 1,379 s on 8 vCPUs (AMD EPYC).", "r²SCAN saddle search and search for lower states, in the DFT code (145 atoms): 1,011 s on 8 vCPUs (AMD EPYC).", "r²SCAN saddle searches and searches for lower states under strain, in the DFT code (145 atoms): 1,648 s on 8 vCPUs (AMD EPYC).", "HSE06 relaxation and search for lower states of the perfect supercell, in the DFT code (144 atoms): 38 s on one H100.", "HSE06 relaxation and search for lower states, in the DFT code (145 atoms): 41 s on one H200.", "HSE06 saddle search and search for lower states, in the DFT code (145 atoms): 45 s on one H200.", "PBEsol relaxation and search for lower states of the perfect supercell, in the DFT code (144 atoms): 92 s on 8 vCPUs (AMD EPYC).", "PBEsol relaxation and search for lower states, in the DFT code (145 atoms): 121 s on 8 vCPUs (AMD EPYC).", "PBEsol saddle search and search for lower states, in the DFT code (145 atoms): 123 s on 8 vCPUs (AMD EPYC)."]}